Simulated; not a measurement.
{"formula": "C11H17ClO3Pd", "space_group": "P-1", "property": "relaxed structure and formation energy", "method": {"name": "r²SCAN+rVV10", "program": "dft", "known_error": "On molecular and organic crystals with hydrogen in our tests, none with a Hubbard U, it put 14 formation energies 0.1 eV per atom below their measured enthalpies, and made volumes 5% too small, on average. Its competing phases and elements may have used any of our builds. Put on one zero, their energies agreed within 0.13 meV per atom in nine of ten, but about one magnetic run in fifty ended in another state."}, "notes": ["The hull is built from a list of measured and predicted phases of these elements, in the same method. Most of those were relaxed by a learned potential and then loosely by DFT, which in a few left the potential's cell as it was.", "In our tests the cohesive energies of 22 transition metals missed by 0.4 eV per atom on average, and a compound carries its elements' errors in proportion.", "The formation energy leaves out zero-point energy, which matters with so much hydrogen.", "The cohesive energy is relative to free atoms, and not to free molecules.", "An organic compound can lie far above the hull and still keep, since its bonds change only over high barriers.", "The groups are judged by their atoms' distances, and leave out bonds to metals.", "A label such as H1 counts that element's sites, in the structure's order.", "Our list of phases has no other structure of this formula, so none was compared.", "In a crystal of molecules, the gap in r²SCAN+rVV10 was typically 35 to 45% narrower than by G₀W₀ in our tests."], "values": {"formation_energy_eV_per_atom": -0.29, "energy_above_hull_meV_per_atom": 153, "cohesive_energy_eV_per_atom": 4.5, "band_gap_eV": 2.3, "gap_is_direct": true, "least_direct_gap_eV": 2.3, "density_g_per_cm3": 1.81, "volume_Å3_per_atom": 9.41, "magnetic_order": "none", "covalent_groups_of_non_metals_per_formula_unit": {"C11H17O3": 1}, "dimensions_of_bonding": 0, "is_polar": false, "nearest_neighbours_Å": {"H–C": 1.08, "C–O": 1.22, "C–C": 1.41, "Pd–C": 2.08, "Pd–Cl": 2.39}, "neighbours": {"Pd": "3 C (1 at 2.08, 1 at 2.12 and 1 at 2.15 Å) and 2 Cl at 2.39 Å", "H1, H2, H3, H4, H5, H6, H7, H8, H9, H10, H11, H12, H13, H14, H15, H16 and H17": "1 C at 1.08 to 1.09 Å", "C1": "2 O at 1.22 and 1.33 Å (125° apart) and 1 C at 1.48 Å", "C2, C3 and C6": "1 H at 1.08 to 1.09 Å, 2 C at 1.41 to 1.49 Å (C–C–C 117 to 119°) and 1 Pd at 2.08 to 2.15 Å", "C4": "2 H at 1.09 Å (109° apart), 1 O at 1.45 Å and 1 C at 1.51 Å (O–C–C 111°)", "C5": "1 O at 1.22 Å and 2 C at 1.49 and 1.52 Å", "C7, C8, C10 and C11": "3 H at 1.09 Å and 1 C at 1.51 to 1.54 Å", "C9": "4 C (2 at 1.52, 1 at 1.53 and 1 at 1.54 Å)", "O1": "2 C at 1.33 and 1.45 Å (117° apart)", "O2 and O3": "1 C at 1.22 Å", "Cl": "2 Pd at 2.39 Å (91° apart)"}, "shortest_distances_of_other_pairs_Å": {"Pd–Pd": 3.42}, "lowest_mixture_of_other_formulas": [{"formula": "CH4", "space_group": "I-43m", "share_of_atoms": 0.379, "formation_energy_eV_per_atom": -0.258, "structure_is_from": "the Materials Project"}, {"formula": "(H3O)Cl·2H2O", "space_group": "Cc", "share_of_atoms": 0.333, "formation_energy_eV_per_atom": -1.036, "structure_is_from": "the Materials Project"}, {"formula": "C", "share_of_atoms": 0.258}, {"formula": "Pd", "share_of_atoms": 0.03}], "energy_above_that_mixture_meV_per_atom": 153}, "structure": {"cell": {"a": 6.59, "b": 9.54, "c": 10.482, "alpha": 102.56, "beta": 90.27, "gamma": 104.55}, "sites": [["Pd", "2i", 0.1026, 0.0376, 0.358], ["H", "2i", 0.0262, 0.0325, 0.8962], ["H", "2i", 0.0839, 0.4205, 0.7164], ["H", "2i", 0.2138, 0.4976, 0.5126], ["H", "2i", 0.2795, 0.263, 0.2584], ["H", "2i", 0.2618, 0.5263, 0.048], ["H", "2i", 0.2598, 0.5811, 0.8137], ["H", "2i", 0.2808, 0.5466, 0.2188], ["H", "2i", 0.2895, 0.25, 0.9537], ["H", "2i", 0.3018, 0.2323, 0.7132], ["H", "2i", 0.3871, 0.6615, 0.607], ["H", "2i", 0.3807, 0.0879, 0.9418], ["H", "2i", 0.4337, 0.0416, 0.2186], ["H", "2i", 0.375, 0.0648, 0.6964], ["H", "2i", 0.4252, 0.4844, 0.6102], ["H", "2i", 0.4712, 0.7909, 0.3701], ["H", "2i", 0.504, 0.5345, 0.1276], ["H", "2i", 0.4843, 0.7449, 0.95], ["C", "2i", 0.056, 0.7558, 0.7763], ["C", "2i", 0.1165, 0.0361, 0.1599], ["C", "2i", 0.1286, 0.1831, 0.2287], ["C", "2i", 0.1705, 0.5347, 0.7197], ["C", "2i", 0.2429, 0.8073, 0.149], ["C", "2i", 0.2751, 0.9717, 0.1922], ["C", "2i", 0.3071, 0.5459, 0.6054], ["C", "2i", 0.3656, 0.5783, 0.1361], ["C", "2i", 0.4343, 0.7467, 0.1562], ["C", "2i", 0.4297, 0.2086, 0.9548], ["C", "2i", 0.4368, 0.185, 0.7127], ["O", "2i", 0.0083, 0.6124, 0.7155], ["O", "2i", 0.0698, 0.728, 0.1063], ["O", "2i", 0.2274, 0.8268, 0.8278], ["Cl", "2i", 0.0948, 0.8497, 0.478]], "relaxed_in": "r²SCAN+rVV10", "before_relaxation": {"source": "a measured one from the Crystallography Open Database", "space_group": "P-1", "cell": {"a": 6.616, "b": 9.654, "c": 10.748, "alpha": 101.96, "beta": 90.13, "gamma": 104.29}, "sites": [["Pd", "2i", 0.0956, 0.037, 0.3605], ["H", "2i", 0.012, 0.013, 0.88], ["H", "2i", 0.1134, 0.4337, 0.7054], ["H", "2i", 0.2192, 0.5125, 0.5215], ["H", "2i", 0.259, 0.248, 0.259], ["H", "2i", 0.2603, 0.5458, 0.0521], ["H", "2i", 0.2649, 0.5797, 0.7887], ["H", "2i", 0.2714, 0.5529, 0.2021], ["H", "2i", 0.3178, 0.243, 0.9531], ["H", "2i", 0.3329, 0.2364, 0.7168], ["H", "2i", 0.372, 0.6572, 0.6052], ["H", "2i", 0.3965, 0.0963, 0.9337], ["H", "2i", 0.397, 0.032, 0.22], ["H", "2i", 0.4, 0.0858, 0.7023], ["H", "2i", 0.4145, 0.5006, 0.6031], ["H", "2i", 0.4587, 0.7826, 0.3524], ["H", "2i", 0.4718, 0.5409, 0.1215], ["H", "2i", 0.4785, 0.7596, 0.9676], ["C", "2i", 0.0609, 0.7543, 0.768], ["C", "2i", 0.1127, 0.0411, 0.167], ["C", "2i", 0.1227, 0.1837, 0.2371], ["C", "2i", 0.1768, 0.5387, 0.7086], ["C", "2i", 0.2334, 0.8117, 0.1525], ["C", "2i", 0.2662, 0.9743, 0.1988], ["C", "2i", 0.3061, 0.5535, 0.6008], ["C", "2i", 0.35, 0.5822, 0.1306], ["C", "2i", 0.4227, 0.7489, 0.1557], ["C", "2i", 0.441, 0.2034, 0.9504], ["C", "2i", 0.4516, 0.1924, 0.7162], ["O", "2i", 0.0129, 0.6144, 0.7078], ["O", "2i", 0.062, 0.7374, 0.1114], ["O", "2i", 0.229, 0.8217, 0.818], ["Cl", "2i", 0.0941, 0.852, 0.4771]]}}, "measured": ["Measured at 150 K: a = 6.616 Å, b = 9.654 Å, c = 10.748 Å, α = 101.96°, β = 90.13° and γ = 104.29° (Spek et al., Acta Crystallographica C, 2000; COD 2011326). The relaxed volume is 4.4% smaller. In the measured cell, the relaxed fractional coordinates put every atom but H within 0.14 Å of its measured place, and every H within 0.27 Å. A measured place of H is often rough, above all where it was found with X-rays, which hardly see H and put it too near the atom that it is bonded to."], "notes_on_the_results": {"notes": ["DFT reaches this structure both by itself and after a learned potential has taken the relaxation's first steps. No distortion of lower symmetry was looked for, except any that an order of spins or orbitals brings, so the crystal may be unstable against one.", "The strongest bonds, judged by their lengths, form separate Pd₂H₃₄C₂₂O₆Cl₂ groups, and the shortest contact between those is H–H at 2.13 Å. Between atoms other than H it is C–O at 3.29 Å.", "The formation energy is relative to fcc Pd (ferromagnetic in r²SCAN+rVV10, unlike the real metal; the moments lower that metal by about 10 meV per Pd atom), H₂ molecules, graphite, O₂ molecules and Cl₂ molecules.", "No moments survive from a start with parallel spins.", "The band gap is direct, at the zone-boundary point k = (0.5, −0.5, 0.5). Here k is in the reciprocal axes of the conventional cell."]}, "run_times": {"relaxation_and_ground_state": ["The learned potential PET-MAD, first guess at the structure, which DFT may not use (66 atoms): 24 s on 4 vCPUs (Intel Xeon).", "r²SCAN+rVV10 single point, 2 runs (66 atoms, 16 k-points, spin-polarised): 9 to 26 s each on 16 vCPUs.", "r²SCAN+rVV10 relaxation, 4 runs (66 atoms): from 10 s (12 k-points, 7 steps) to 27 s (12 k-points, 11 steps) on 16 vCPUs, summing to 74 s.", "r²SCAN+rVV10 single point with band energies, 2 runs (66 atoms, 16 k-points): 15 s (bands at 81 k-points) and 21 s (bands at 38 k-points) on 16 vCPUs.", "Together these used 40 vCPU-minutes."]}}